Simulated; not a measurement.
{"formula": "Rb2K2OI2", "space_group": "I4/mmm", "property": "point defect", "of": {"defect": "interstitial I"}, "method": {"name": "r²SCAN+rVV10 supercell at one k-point, searched from several starting structures in PBEsol, corrected for its size, and set against HSE06's band edges", "program": "VASP 6.6.1, with our DFT code for the band edges and the permittivity, and pydefect 0.10.1 for the correction"}, "notes": ["Charges from +1 to −1 were calculated, in a supercell of 56 atoms whose images lie 10.6 Å apart. There, at one mean-value k-point, away from Γ, VASP relaxed twelve defect structures with PBEsol, and then, with r²SCAN+rVV10, the best at each charge that the defect held. A relaxation stops, often at its first step in the second functional, once it is predicted to gain under 4 meV more in the first or 8 meV in the second, and that gain is counted. One that runs out of steps may have up to 50 meV left. The size correction (after Kumagai and Oba) uses a static permittivity of 5.6 to 6.0 by axis.", "Only its likeliest places were calculated, so a lower one may have been missed. Only the nearest neighbours are listed, so longer bonds may be left out.", "The remaining notes are on the crystal's structure and ground state.", "The gap in r²SCAN+rVV10 is typically 20 to 30% too narrow, by our tests."], "caution": "Some of these results are doubtful; see the notes after them.", "values": {"stable_charges": null, "transition_levels": null, "formation_energy_with_fermi_level_at_valence_band_top_eV": null, "formation_energy_with_fermi_level_in_mid_gap_eV": null}, "structure": {"cell": {"a": 5.289, "c": 17.948}, "sites": [["Rb", "4e", 0, 0, 0.1495], ["K", "4c", 0, 0.5, 0], ["O", "2a", 0, 0, 0], ["I", "4e", 0, 0, 0.3583]], "relaxed_in": "r²SCAN+rVV10", "starting_structure": "a calculated one, made by putting other elements into a structure from the Materials Project or the Crystallography Open Database and relaxing it with the learned potential PET-OMat"}, "ground_state": {"method": "r²SCAN+rVV10", "program": "our DFT code", "energy_above_hull_meV_per_atom": 0, "magnetic_order": "none"}, "notes_on_the_results": {"notes": ["The band edges are HSE06's, by our DFT code, 2.4 eV apart. Aligned by the mean electrostatic potential, HSE06's valence-band top lies 0.67 eV below r²SCAN+rVV10's, and its conduction-band bottom 0.19 eV above r²SCAN+rVV10's, whose gap is 1.58 eV with the supercell's settings. These values leave out spin–orbit coupling, which hardly changes the ground state's gap. Unless it is said below, a deep level stays put while those edges move, so its depth changes by that edge's shift.", "The defect's levels aren't settled, since at a charge of +1 a run didn't finish or didn't settle.", "The study goes on without counting those runs of the defect, so none of the numbers below is settled. As the Fermi level rises through the gap, the defect's charge goes from 0 to −1. (0/−1) lies 0.79 eV above the valence-band top and 1.65 eV below the conduction-band bottom: its hole traps itself on and around one O (one with 4 K and 2 Rb neighbours). That comes from the closed shell's own orbital, counted from the band edge, which avoids the self-interaction that spreads such a carrier. This level moves with that edge, so HSE06's shift is no part of its depth.", "At a charge of −1, it has 4 Rb at 3.38 Å, 4 I at 3.71 to 3.75 Å and 1 K at 4.08 Å. At a charge of 0 the defect has the trapped hole. 44% of its orbital is on one O, with 34% on another O and 18% in all on two K, up to 5.1 Å away. The first O's 4 bonds to K, of 2.61 to 2.69 Å, change by between −0.04 and +0.07 Å, and its 2 bonds to Rb, of 2.66 to 2.75 Å, lengthen by between 0.12 and 0.16 Å.", "Formation energy, not settled: 1.76 eV with the Fermi level in mid-gap (2.19 eV at the valence-band top and 0.54 eV at the conduction-band bottom), under the conditions of growth that favour the defect most, with a chemical potential, counted from the element at 0 K, of −2.23 eV for I, in equilibrium with solid RbI from the Materials Project, solid K₅IO₆ (structure by analogy) and solid K₄OI₂ from the Materials Project. Under the conditions that favour it least, it costs 1.30 eV more.", "At a charge of 0 the defect can capture an electron from the conduction-band bottom, which frees 1.65 eV. Its luminescence isn't settled, since its levels aren't, so these numbers are only for information. The atoms then move, by 4.6 amu^½ Å in mass-weighted distance, and give 0.46 eV to phonons, so the emission peaks at 1.19 eV. Of that relaxation, 0.22 eV is the correction for the cell's size, mostly for the ions' polarisation beyond it. The motion and its forces are only those within the cell. By the forces that set off that motion, the phonons' mean energy is 18 meV, and so the Huang–Rhys factor is 25. That makes the band 0.22 eV wide at half its height in the cold, and 0.37 eV at 300 K. The two states' parabolas cross 0.76 eV up, which is the classical barrier to capture without light. Any error in HSE06's gap passes into these energies.", "At a charge of +1 at least one starting structure didn't settle, or rearranged the whole cell, and is left out."], "on_the_method": {"known_error": "This sort of defect wasn't checked systematically, but donors' levels deeper than 0.1 eV were 0.4 eV from measured ones on average, and anion vacancies' 0.6 eV; formation energies were 0.5 eV off for Schottky and Frenkel pairs, nearly all in halides, and a like calculation of neutral oxygen vacancies was 0.8 eV off."}}, "run_times": {"this_property": ["Our DFT code, r²SCAN single point, 2 runs (7 atoms): 6 s (147 k-points) and 7 s (36 k-points) on 4 vCPUs.", "Our DFT code, r²SCAN single point with band energies, 3 runs (7 atoms): from 5 s (36 k-points, bands at 4 k-points) to 11 s (72 k-points, bands at 4 k-points) on 4 vCPUs, summing to 27 s.", "Our DFT code, HSE06 single point (7 atoms, 75 k-points): 34 s on 16 vCPUs (Intel Xeon).", "Our DFT code, r²SCAN DFPT Γ-point phonons, permittivity and Born charges with their ground state (7 atoms, 75 k-points, further k-points of its own for the field's response): 29 s on 16 vCPUs (Intel Xeon).", "pydefect, finite-size charge corrections, 14 runs: 2 to 4 s each on 4 vCPUs, summing to 43 s.", "Its runs, timed or not, include those on the perfect crystal, and any on an element, but not those behind its hull of competing phases."]}}